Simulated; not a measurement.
{"formula": "SrAl2Ge2O8", "space_group": "P-3", "property": "elastic stiffness", "method": {"name": "r²SCAN, from the stresses under strains of about 1% with the atoms relaxed, at 0 K", "program": "dft", "known_error": "In our tests of r²SCAN on semiconductors and insulators without moments, the bulk modulus was typically 6% from the measured one (167 crystals), and the shear modulus 4%, mostly too high (57)."}, "notes": ["The constants are the independent ones, in Voigt's notation, with x along a and y in the plane of a and b.", "The first three moduli are a polycrystal's, as Hill's means of Reuss's and Voigt's bounds, and they give the sound speeds and the Debye temperature. The hydrostatic bulk modulus is a single crystal's, in the limit of zero pressure. The minimum conductivity is Cahill's estimate of what vibrations alone would carry in the same solid fully disordered, at high temperature, and isn't the crystal's.", "An elastically stable crystal can still have unstable vibrations.", "The remaining notes are on the crystal's structure and ground state.", "The gap in r²SCAN is typically 20 to 30% too narrow, by our tests."], "values": {"bulk_modulus_GPa": 91.4, "shear_modulus_GPa": 37.4, "young_modulus_GPa": 98.7, "poisson_ratio": 0.32, "elastically_stable": true, "elastic_constants_GPa": {"C11": 162, "C12": 79.7, "C13": 54.4, "C33": 132, "C44": 30.2, "C14": 1.1, "C15": -1.1}, "density_g_per_cm3": 3.63, "hydrostatic_bulk_modulus_GPa": 90.2, "bulk_modulus_bounds_GPa": [90.2, 92.5], "shear_modulus_bounds_GPa": [36.7, 38.1], "universal_anisotropy_index": 0.22, "bulk_over_shear_modulus": 2.44, "young_moduli_along_x_y_z_GPa": [116, 116, 108], "linear_compressibilities_along_x_y_z_per_TPa": [3.0, 3.0, 5.09], "longitudinal_sound_speed_km_per_s": 6.24, "transverse_sound_speed_km_per_s": 3.21, "mean_sound_speed_km_per_s": 3.59, "debye_temperature_K": 438, "minimum_lattice_thermal_conductivity_W_per_m_K": 1.2}, "structure": {"cell": {"a": 5.314, "c": 7.766}, "sites": [["Sr", "1a", 0, 0, 0], ["Al", "2d", "1/3", "2/3", 0.2815], ["Ge", "2d", "1/3", "2/3", 0.7194], ["O", "2d", "1/3", "2/3", 0.5006], ["O", "6g", -0.0007, 0.392, 0.1964]], "relaxed_in": "r²SCAN", "starting_structure": "a calculated one, made by putting other elements into a structure from the Materials Project or the Crystallography Open Database and relaxing it with the learned potential PET-OMat"}, "ground_state": {"method": "r²SCAN", "program": "dft", "energy_above_hull_meV_per_atom": 12, "magnetic_order": "none"}, "run_times": {"this_property": ["r²SCAN relaxation in a fixed cell for the elastic constants, 5 runs (13 atoms, 150 k-points): from 8 s (2 steps) to 29 s (5 steps) on 16 vCPUs (AMD EPYC), summing to 1.7 min."]}}